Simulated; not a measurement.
{"formula": "Ba2MnReO6", "space_group": "Fm-3m", "property": "orbital make-up of the electronic states", "method": {"name": "r²SCAN+U (U = 1.7 eV on Mn), with Löwdin's projections of the states", "program": "our DFT code", "known_error": "In our tests on eleven compounds of Cr to Ni, VASP's U, which acts on other orbitals than our DFT code's, gave the d states 1 to 9 points more of the valence edge, in one made the lowest empty state another band's, and moved the d states' centre up by up to 0.4 eV and the anion's p down by up to 0.6 in the five where those were compared, while another choice of orbitals often changes a share by 10 to 60% of itself."}, "notes": ["Our DFT code projects the states on free atoms' orbitals, made orthogonal by Löwdin's method, and our own script averages over energy, so counts and shares are approximate.", "A shell's centre is the mean energy of the middle 80% of its filled states, over all its element's atoms, and its marks are the means around their 10% and 90% points. Its count includes its share of the bonds, so a formally empty shell has one too.", "What a shell has below the lowest energy that is counted, as in the 2s bands of N, O and F, is left out, so its count can be short.", "Energies are from the Fermi level, and states are counted down to −12 eV, or −17 for Ba 5p. A shell may have gaps between its marks, so its centre is a mean and needn't be a level. Weight in a distant band can pull a mark far out, and the centre too.", "The U lowers the filled states of the shell that it acts on and raises the empty ones, so these figures depend on its size.", "Densities of states are of both spins, and are converged to about 5%, except beside narrow peaks and in dips. Those at the Fermi level are averaged over about 0.1 eV, so beside a steep edge they take in its tail.", "The rest of the states lies in shells that aren't named, such as most elements' outer s, or in no orbital, as between the atoms. Most metals' empty p shells aren't projected on, so their neighbours' counts and shares take in part of that weight.", "The empty d shell of Ba is projected on for the shares, and not for the counts.", "The d shell of Ba is wide enough to take in part of the neighbours' states, so its weight at the Fermi level can be too high.", "These states are calculated without spin–orbit coupling, which would split Ba 5p and Re 5d.", "The remaining notes are on the crystal's structure and ground state.", "The magnetic orders were compared without spin–orbit coupling, which is strong on Re, and can change which is lowest.", "r²SCAN+U can choose the wrong magnetic order, or give one to a crystal that really has none."], "caution": "The crystal's structure or ground state is in some doubt; see the notes after the results.", "values": {"filled_shells": {"Ba 5p": {"electrons_per_atom": 5.9, "centre_eV": -12.86, "lower_mark_eV": -13.2, "upper_mark_eV": -11.6}, "Mn 3d": {"electrons_per_atom": 5.2, "centre_eV": -3.48, "lower_mark_eV": -6.1, "upper_mark_eV": -1.5}, "Re 5d": {"electrons_per_atom": 4.0, "centre_eV": -6.22, "lower_mark_eV": -7.6, "upper_mark_eV": -1.0}, "O 2p": {"electrons_per_atom": 5.0, "centre_eV": -4.57, "lower_mark_eV": -7.2, "upper_mark_eV": -2.7}}, "states_at_the_fermi_level_per_eV_per_atom": 0.33, "mean_states_per_eV_per_atom_in_ranges_from_the_fermi_level": {"−1.5 to 0 eV": 0.13, "−0.3 to 0 eV": 0.25, "0 to 0.3 eV": 0.41, "0 to 1.5 eV": 0.33}, "shares_at_the_fermi_level_percent": {"Re 5d": 54, "O 2p": 34, "Ba 5d": 5, "Mn 3d": 2, "the rest": 4}, "states_at_the_fermi_level_per_eV_per_atom_of_its_element": {"Ba 5d": 0.083, "Mn 3d": 0.08, "Re 5d": 1.82, "O 2p": 0.19}}, "structure": {"cell": {"a": 8.183}, "sites": [["Ba", "8c", 0.25, 0.25, 0.25], ["Mn", "4a", 0, 0, 0], ["Re", "4b", 0.5, 0.5, 0.5], ["O", "24e", 0.2652, 0, 0]], "relaxed_in": "r²SCAN+U (U = 1.7 eV on Mn)", "starting_structure": "a calculated one from the Materials Project"}, "ground_state": {"method": "r²SCAN+U", "program": "our DFT code", "energy_above_hull_meV_per_atom": 0, "magnetic_order": "ferrimagnetic"}, "notes_on_the_results": {"notes": ["Within 1.5 eV of the Fermi level the density of states, per eV and atom and averaged over about 0.1 eV, is highest (0.65) at +0.90 eV. It stays above half of that from +0.63 to +1.13 eV. Within 1.5 eV of the Fermi level it is lowest (0.000) at the upper end of that range.", "The remaining notes are on the crystal's structure and ground state.", "The electrons with a U may settle in several states, and this is the lowest that a search found in this cell.", "The crystal comes out as a metal with its U, which suits insulators: a U favours moments, and an order of charges or orbitals that would open a gap can be missed."]}, "run_times": {"this_property": ["Our DFT code, r²SCAN+U single point with density of states, 2 runs (10 atoms, 8×8×8 k-mesh, 14×14×14 k-mesh for the density of states, spin-polarised): 15 to 21 s each on 16 vCPUs (AMD EPYC).", "Of these, the runs added for the analysis of the shells (methods run: r²SCAN+U) used 5.6 vCPU-minutes.", "Of these, the runs added for the analysis of the Fermi level (methods run: r²SCAN+U) used 4.0 vCPU-minutes.", "A calculation may also rest on runs that weren't added for it."]}}